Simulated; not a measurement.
{"formula": "CoGaSn", "space_group": "F-43m", "property": "optical response and colour of a metal", "method": {"name": "r²SCAN", "program": "dft", "known_error": "In our tests on 21 metals, its reflectance near 633 nm missed the measured one by 4 percentage points in the median, but by 19 to 28 in copper, TiN and AuAl₂, and in an earlier test by 38 in VN."}, "notes": ["The spectrum is that of independent particles, without local fields or spin–orbit coupling. The free electrons' damping isn't calculated, but taken as 0.1 eV. The transitions between bands are smeared by 0.1 eV, and their lifetimes, which would smooth peaks and dips, are left out.", "A reflectance is a flat surface's at normal incidence, and the colour is that of its mirror reflection in daylight. They and ε are means over polarisations. The film is free-standing and has that mean ε, and the sunlight is AM1.5G. The sphere is far smaller than the wavelength, and a value for a range is a mean over photon energy. The dip is the lowest clear local minimum from 390 to 750 nm, and its place is only rough.", "The lowest plasmon is taken as the first energy at which ε₁ rises through zero with an ε₂ under 2, or under 5 if that zero is sharp. The strongest peak of energy loss can lie far higher. Over 8 eV ε₁ often grazes zero, so the plasmon can be many eV wide, and another zero could have counted. Its energy hasn't been tested against measurement.", "The remaining notes are on the crystal's structure and ground state.", "r²SCAN puts the magnetic metals Cr, Fe and Co too low in energy beside many of their compounds, so one that has been made can seem unstable, most of all where that element is among its competing phases. r²SCAN puts grey tin, the reference for Sn, about 0.1 eV per atom too far below white tin, the metal (against the real difference in Mehl et al., arXiv:2010.07168). So a metal's formation energy can be about 0.1 eV too high for each Sn atom, as our fit to measured intermetallics also finds, with a wide scatter. That changes its energy above the hull only where elemental Sn is a competing phase."], "values": {"unscreened_plasma_energy_of_free_electrons_eV": 6.39, "lowest_plasmon_eV": 15.43, "interband_onset_eV": null, "reflectance_percent": {"450 nm": 57, "550 nm": 49, "633 nm": 45, "650 nm": 45}, "permittivity_at_633_nm": {"ε1": 3.7, "ε2": 14}, "dip_in_reflectance": {"wavelength_nm": 630, "reflectance_percent": 45}, "interband_ε2": {"0.5 eV": 43, "0.75 eV": 15, "1 eV": 14, "1.25 eV": 16, "1.5 eV": 13, "2 eV": 15, "3 eV": 18, "5 eV": 12}, "colour_CIELAB": {"L*": 75, "a*": 2, "b*": -7, "C*": 7}, "sunlight_absorbed_by_an_opaque_piece_percent": 39, "daylight_through_a_10_nm_film_percent": 26, "absorption_of_a_small_sphere_in_water_um2_per_um3": {"400 to 700 nm": 13, "700 to 1350 nm": 7.7}, "mean_interband_ε2_from_800_to_2500_nm": 17}, "structure": {"cell": {"a": 5.877}, "sites": [["Co", "4a", 0, 0, 0], ["Ga", "4c", 0.25, 0.25, 0.25], ["Sn", "4d", 0.75, 0.75, 0.75]], "relaxed_in": "r²SCAN", "starting_structure": "a calculated one from the Open Quantum Materials Database"}, "ground_state": {"method": "r²SCAN", "program": "dft", "energy_above_hull_meV_per_atom": 127, "magnetic_order": "none"}, "notes_on_the_results": {"notes": ["The mean ε₁ first rises through zero at 1.77 eV, but with an ε₂ of 15 that is too damped to count as a plasmon. The lowest zero that is sharp, or has little loss, is the plasmon at 15.43 eV.", "Up to 8 eV, the mean ε₂ of the transitions between bands has local peaks of 17 at 1.2 eV, 22 at 2.7 eV, 18 at 4.5 eV and 5.9 at 6.6 eV. It is already over 1 at 0.3 eV, the lowest energy that is looked at, so no onset is given. A clear window, in which it stays under 1 just above the plasmon, is looked for only where the plasmon lies under 5 eV.", "Between 0.5 and 5 eV, a small sphere of it in water absorbs with its most prominent peak at 3.52 eV, where its cross-section for each volume is 60 μm² per μm³ and ε is −2.4 + 6.1i. The sphere's plasmon needs ε₁ near −3.5 and a small ε₂."]}, "run_times": {"this_property": ["r²SCAN single point with independent-particle optics (3 atoms, 11×11×11 k-mesh, 21 empty bands): 48 s on 4 vCPUs (AMD EPYC)."]}}